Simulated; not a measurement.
{"formula": "Li4TaO4", "space_group": "I4/m", "property": "orbital make-up of the electronic states", "method": {"name": "r²SCAN, with Löwdin's projections of the states", "program": "our DFT code", "known_error": "In our tests on 61 crystals, our DFT code and VASP agreed within 0.05 eV on a centre and 1 point on a share nine times in ten, but another choice of orbitals often changes a share by 10 to 60% of itself, and typically moves a centre by 0.1 eV, or by 0.3 for an early metal's d and 0.7 for a metal's p."}, "notes": ["Our DFT code projects the states on free atoms' orbitals, made orthogonal by Löwdin's method, and our own script averages over energy, so counts and shares are approximate.", "A shell's centre is the mean energy of the middle 80% of its filled states, over all its element's atoms, and its marks are the means around their 10% and 90% points. Its count includes its share of the bonds, so a formally empty shell has one too.", "What a shell has below the lowest energy that is counted, as in the 2s bands of N, O and F, is left out, so its count can be short.", "Energies are from the Fermi level, and states are counted down to −12 eV. A shell may have gaps between its marks, so its centre is a mean and needn't be a level. Weight in a distant band can pull a mark far out, and the centre too.", "Densities of states are of both spins, and are converged to about 5%, except beside narrow peaks and in dips. Those at the Fermi level are averaged over about 0.1 eV, so beside a steep edge they take in its tail.", "The rest of the states lies in shells that aren't named, such as most elements' outer s, or in no orbital, as between the atoms. Most metals' empty p shells aren't projected on, so their neighbours' counts and shares take in part of that weight.", "These states are calculated without spin–orbit coupling, which would split Ta 5d."], "values": {"filled_shells": {"Ta 5d": {"electrons_per_atom": 2.7, "centre_eV": -3.98, "lower_mark_eV": -5.2, "upper_mark_eV": -1.5}, "O 2p": {"electrons_per_atom": 5.2, "centre_eV": -3.34, "lower_mark_eV": -5.0, "upper_mark_eV": -2.0}}, "states_at_the_fermi_level_per_eV_per_atom": 0.028, "mean_states_per_eV_per_atom_in_ranges_from_the_fermi_level": {"−1.5 to 0 eV": 0.034, "−0.3 to 0 eV": 0.028, "0 to 0.3 eV": 0.028, "0 to 1.5 eV": 0.025}, "shares_at_the_fermi_level_percent": {"Ta 5d": 56, "O 2p": 15, "the rest": 29}, "states_at_the_fermi_level_per_eV_per_atom_of_its_element": {"Ta 5d": 0.14, "O 2p": 0.009}}, "structure": {"cell": {"a": 7.655, "c": 3.242}, "sites": [["Li", "8h", 0.157, 0.3344, 0], ["Ta", "2a", 0, 0, 0], ["O", "8h", 0.0793, 0.7594, 0]], "relaxed_in": "r²SCAN", "starting_structure": "a calculated one from the Alexandria database"}, "ground_state": {"method": "r²SCAN", "program": "our DFT code", "energy_above_hull_meV_per_atom": 105, "magnetic_order": "none"}, "notes_on_the_results": {"notes": ["Within 1.5 eV of the Fermi level the density of states, per eV and atom and averaged over about 0.1 eV, is highest (0.05) at the lower end of that range. Within 1.5 eV of the Fermi level it is lowest (0.022) at the upper end of that range."]}, "run_times": {"this_property": ["Our DFT code, r²SCAN single point with density of states (9 atoms, 12×12×12 k-mesh, 22×22×22 k-mesh for the density of states): 20 s on 16 vCPUs (AMD EPYC)."]}}